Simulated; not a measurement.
{"formula": "AlAsO4", "space_group": "P3_121", "property": "point defect", "of": {"defect": "Cl on O's site", "site": ["O", "6c", 0.1178, 0.7138, 0.7866]}, "method": {"name": "HSE06 supercell at one k-point, with the atoms held where r²SCAN left them after a search in PBEsol, and corrected for its size", "program": "VASP 6.6.1, with our DFT code for the band gap and the permittivities, and pydefect 0.10.1 for the correction", "known_error": "Twenty donors' levels were 0.13 eV from measured ones on average, but the eight deeper than 0.1 eV were 0.3 off and the worst 1.2."}, "notes": ["Only the nearest neighbours are listed, so longer bonds may be left out.", "The remaining notes are on the crystal's structure and ground state.", "The gap in r²SCAN is typically 20 to 30% too narrow, by our tests."], "caution": "Some of these results are doubtful; see the notes after them.", "structure": {"cell": {"a": 5.035, "c": 11.265}, "sites": [["Al", "3a", 0.4576, 0, "1/3"], ["As", "3b", 0.4557, 0, "5/6"], ["O", "6c", 0.1087, 0.7019, 0.2809], ["O", "6c", 0.1178, 0.7138, 0.7866]], "relaxed_in": "r²SCAN", "starting_structure": "a measured one from the Crystallography Open Database"}, "values": {"host_band_gap_eV": 6.28, "stable_charges": [1, -1], "transition_levels": [{"charges": "+1/-1", "above_valence_band_eV": 4.26, "below_conduction_band_eV": 2.02}]}, "ground_state": {"method": "r²SCAN", "program": "our DFT code", "energy_above_hull_meV_per_atom": 0, "magnetic_order": "none"}, "notes_on_the_results": {"notes": ["Charges from +1 to −1 were calculated, in a supercell of 72 atoms whose images lie 10.1 Å apart. There, at one k-point, VASP relaxed ten defect structures with PBEsol, and then, with r²SCAN, the best at each charge that the defect held. A relaxation stops, often at its first step in the second functional, once it is predicted to gain under 4 meV more in the first or 8 meV in the second, and that gain is counted. One that runs out of steps may have up to 50 meV left. The size correction (after Kumagai and Oba) uses a static permittivity of 4.9 to 5.0 by axis. Of two sites it is on the one that is lowest at a charge of +1, by 0.62 eV in PBEsol. Its other charges were started only there, and on another site its levels may differ.", "VASP then ran HSE06 on three of the defect's structures and on the perfect cell, with the atoms held. Those are the states that were stable in r²SCAN or might become so, and the hybrid hasn't tested any other charge. The valence-band top is the perfect cell's highest level, moved by r²SCAN's step from its k-point to the true top, and the gap of 6.3 eV is HSE06's by our DFT code.", "As the Fermi level rises through the gap, the defect's charge goes from +1 to −1. (+1/−1) lies 4.26 eV above the valence-band top and 2.02 eV below the conduction-band bottom. It takes more than one electron at once (negative U), and there the charge 0 lies 0.25 eV higher.", "Counting from the valence-band top, the study from r²SCAN's energies, in the same gap, has (+1/−1) at 4.20 eV.", "At a charge of +1, it has 1 As at 2.09 Å, where O had 1 As at 1.67 Å and 1 Al at 1.75 Å, and lies 0.4 Å off the site, and one Al atom has moved 1.4 Å away from the defect's site. At a charge of −1, it has 1 Al at 2.08 Å, where O had 1 As at 1.67 Å and 1 Al at 1.75 Å, and lies 0.7 Å off the site, and one As atom has moved 1.5 Å away from the defect's site.", "HSE06 often makes so wide a gap too narrow, by a few tenths of an eV or, in the widest, by over 2 eV, so levels may lie further from one edge or both than is given, and one just inside the true gap may be missed."]}, "run_times": {"this_property": ["Our DFT code, r²SCAN single point (18 atoms, 50 k-points): 6 s on 4 vCPUs (Intel Xeon).", "Our DFT code, HSE06 single point with band energies (18 atoms, 36 k-points, bands at 1 k-point): 31 s on 16 vCPUs (Intel Xeon).", "Our DFT code, r²SCAN single point with band energies (18 atoms, 72 k-points, bands at 4 k-points): 9 s on 4 vCPUs (Intel Xeon).", "Our DFT code, r²SCAN DFPT Γ-point phonons, permittivity and Born charges with their ground state (18 atoms, 50 k-points, 72-point k-mesh for the field's response in a reduced basis): 7.9 min on 16 vCPUs (Intel Xeon).", "pydefect, finite-size charge corrections, 11 runs: 2 to 3 s each on 4 vCPUs, summing to 29 s.", "Its runs, timed or not, include those on the perfect crystal, and the semilocal search for the defect's structures."]}}